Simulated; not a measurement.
{"formula": "CaAu6Zn4", "space_group": "P-6m2", "property": "orbital make-up of the electronic states", "method": {"name": "r²SCAN, with Löwdin's projections of the states", "program": "our DFT code", "known_error": "In our tests on 61 crystals, our DFT code and VASP agreed within 0.05 eV on a centre and 1 point on a share nine times in ten, but another choice of orbitals often changes a share by 10 to 60% of itself, and typically moves a centre by 0.1 eV, or by 0.3 for an early metal's d and 0.7 for a metal's p."}, "notes": ["Our DFT code projects the states on free atoms' orbitals, made orthogonal by Löwdin's method, and our own script averages over energy, so counts and shares are approximate.", "A shell's centre is the mean energy of the middle 80% of its filled states, over all its element's atoms, and its marks are the means around their 10% and 90% points. Its count includes its share of the bonds, so a formally empty shell has one too.", "In our tests against measurement (in arXiv:1505.05245 and arXiv:2007.11150), r²SCAN put the d states of Zn and Cd 1.6 to 3.2 eV too high.", "Energies are from the Fermi level, and states are counted down to −12 eV, or −17 for Zn 3d. A shell may have gaps between its marks, so its centre is a mean and needn't be a level. Weight in a distant band can pull a mark far out, and the centre too.", "Densities of states are of both spins, and are converged to about 5%, except beside narrow peaks and in dips. Those at the Fermi level are averaged over about 0.1 eV, so beside a steep edge they take in its tail.", "The empty d shell of Ca is projected on for the shares, and not for the counts.", "The d shell of Ca is wide enough to take in part of the neighbours' states, so its weight at the Fermi level can be too high.", "These states are calculated without spin–orbit coupling, which would split Au 5d."], "caution": "Some of these results are doubtful; see the notes after them.", "values": {"filled_shells": {"Au 5d": {"electrons_per_atom": 9.8, "centre_eV": -4.82, "lower_mark_eV": -6.7, "upper_mark_eV": -3.5}, "Zn 3d": {"electrons_per_atom": 10.0, "centre_eV": -7.73, "lower_mark_eV": -8.0, "upper_mark_eV": -6.6}}, "states_at_the_fermi_level_per_eV_per_atom": 0.35, "mean_states_per_eV_per_atom_in_ranges_from_the_fermi_level": {"−1.5 to 0 eV": 0.28, "−0.3 to 0 eV": 0.29, "0 to 0.3 eV": 0.41, "0 to 1.5 eV": 0.32}, "shares_at_the_fermi_level_percent": {"Ca 3d": 15, "Au 5d": 12, "Zn 3d": 1, "the rest": 73}, "states_at_the_fermi_level_per_eV_per_atom_of_its_element": {"Ca 3d": 0.58, "Au 5d": 0.076, "Zn 3d": 0.007}}, "structure": {"cell": {"a": 7.479, "c": 4.071}, "sites": [["Ca", "1a", 0, 0, 0], ["Au", "3j", 0.5335, 0.4665, 0], ["Au", "3k", 0.1932, 0.8068, 0.5], ["Zn", "1c", "1/3", "2/3", 0], ["Zn", "3k", 0.7997, 0.2003, 0.5]], "relaxed_in": "r²SCAN", "starting_structure": "a calculated one from the Alexandria database"}, "ground_state": {"method": "r²SCAN", "program": "our DFT code", "energy_above_hull_meV_per_atom": 42, "magnetic_order": "none"}, "notes_on_the_results": {"notes": ["Within 1.5 eV of the Fermi level the density of states, per eV and atom and averaged over about 0.1 eV, is highest (0.43) at +0.20 eV. Within 1.5 eV of the Fermi level it is lowest (0.23) at −0.75 eV.", "The rest of the states lies in shells that aren't named, such as most elements' outer s, or in no orbital, as between the atoms. At the Fermi level it is so large that the named shells are a poor description. Most metals' empty p shells aren't projected on, so their neighbours' counts and shares take in part of that weight."]}, "run_times": {"this_property": ["Our DFT code, r²SCAN single point with density of states, 2 runs (11 atoms, 324 k-points, 1,600-point k-mesh for the density of states): 27 to 28 s each on 16 vCPUs (AMD EPYC).", "Of these, the runs added for the analysis of the shells (methods run: r²SCAN) used 7.5 vCPU-minutes.", "Of these, the runs added for the analysis of the Fermi level (methods run: r²SCAN) used 7.2 vCPU-minutes.", "A calculation may also rest on runs that weren't added for it."]}}